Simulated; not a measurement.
{"formula": "Ga7AlAs8", "space_group": "F-43m", "property": "a dopant's or impurity's charge states, levels and formation energy", "of": {"defect": "Mo on Al's site"}, "series": ["Guests on Al's site in Ga7AlAs8 (F-43m)", "Mo on Al's site in different crystals"], "results": {"r²SCAN": {"method": {"name": "r²SCAN supercell at one k-point, searched from several starting structures in PBEsol, corrected for its size, and set against HSE06's band edges, with the energies of the states that are stable or nearly so from a larger supercell of 128 atoms at four k-points", "program": "VASP 6.6.1 for the supercells and the alignment of the band edges, and our DFT code for the host's permittivities, gap in HSE06 and competing phases, with our own scripts for the search, the relaxations and the size correction", "known_error": "As it's run here, against 33 measured levels of 4d and 5d metals on a site (21 in Si or Ge), this method was 0.18 eV off on average, or 14% of the gap (35% at worst), and mostly too high, where guessing mid-gap is 26% off. Any that it didn't find in the gap (5) count as at its edge. That passed our mark. The tests of the method as it's run here weren't blind: the calculation, and our rules for which values count, were refined after results on those cases had been seen, though nothing was fitted to them. Formation energies were checked only for 8 interstitial 3d metals in Si, and were 0.43 eV (16%) from measured ones on average, and mostly too low.", "formation_energies": "They are VASP's, all lowered by 0.01 eV, which is our DFT code's difference from it on single points at a charge of +1, each with its own elements. That is because VASP's PAW files here are lighter."}, "values": {"host_band_gap_in_HSE06_eV": 1.48, "stable_charges": [1, 0, -1], "transition_levels": [{"charges": "+1/0", "above_valence_band_eV": 1.02, "below_conduction_band_eV": 0.46}, {"charges": "0/-1", "above_valence_band_eV": 1.09, "below_conduction_band_eV": 0.39}], "formation_energy_with_fermi_level_at_valence_band_top_eV": {"+2": 2.04, "+1": 1.55, "0": 2.57, "-1": 3.66, "-2": 5.75}, "formation_energy_with_fermi_level_in_mid_gap_eV": 2.29, "growth_for_these_energies": {"favours_the_defect": "most", "chemical_potentials_from_elements_at_0_K_eV": {"Mo": -0.36, "Al": -0.99}, "in_equilibrium_with": ["solid Mo₂As₃ from the Materials Project", "solid Mo₅As₄ from the Materials Project", "solid AlAs from the Materials Project"]}, "unpaired_electrons": {"+1": 2, "0": null, "-1": 0}, "capture_of_a_carrier": {"check_of_the_relaxation_energy": {"method": "r²SCAN in VASP, on its own structures, corrected for each cell's size", "in_the_first_supercell_at_one_k_point_eV": 0.14, "in_128_atoms_with_four_k_points_eV": 0.18}, "charge_before": 0, "captures": "hole", "zero_phonon_line_eV": 1.02, "relaxation_energy_eV": 0.14, "mean_phonon_energy_meV": 22, "huang_rhys_factor": 6.2, "classical_barrier_to_nonradiative_capture_eV": 1.41, "emission_peak_if_radiative_eV": 0.88, "emission_width_at_300_K_eV": 0.21}}, "bader_charges": {"method": "Bader's partition of r²SCAN's density in our DFT code, on VASP's structures and spins, in units of e. They are usually much smaller than formal charges.", "by_the_cell's_charge": {"+1": {"guest": 0.94, "atom_that_it_replaces": 2.1, "nearest_neighbours": [{"element": "As", "count": 4, "mean_charge": -0.75, "in_the_perfect_crystal": -1.11}]}, "0": {"guest": 0.87, "atom_that_it_replaces": 2.1, "nearest_neighbours": [{"element": "As", "count": 4, "mean_charge": -0.79, "in_the_perfect_crystal": -1.11}]}, "−1": {"guest": 0.7, "atom_that_it_replaces": 2.1, "nearest_neighbours": [{"element": "As", "count": 4, "mean_charge": -0.76, "in_the_perfect_crystal": -1.11}]}}}, "second_code": {"method": "Our DFT code repeated the stable states in r²SCAN as single points on VASP's structures and spins, with its own PAW files and its own energies of the elements. It then searched each for a lower electronic state, with the spin free and the atoms held. The structures, the band edges, any change in a larger supercell and any hydrogen-like estimate are taken from the first calculation, so those aren't checked.", "levels_above_valence_band": {"(+1/0)": {"VASP_eV": 1.02, "dft_eV": 1.03, "difference_as_percent_of_the_gap": 0.3}, "(0/−1)": {"VASP_eV": 1.09, "dft_eV": 1.13, "difference_as_percent_of_the_gap": 2.4}}, "formation_energy_from_the_elements_in_mid_gap": {"VASP_eV": 2.93, "dft_eV": 2.92, "difference_as_percent": -0.4}, "search_by_charge": {"+1": "It found no state more than 0.05 eV lower.", "0": "It found no state more than 0.05 eV lower.", "−1": "It found no state more than 0.05 eV lower."}}}, "HSE06": {"method": {"name": "HSE06 supercell at one k-point, with the atoms relaxed from where r²SCAN left them after a search in PBEsol, and corrected for its size, with r²SCAN's changes of energy in a larger supercell of 128 atoms at four k-points", "program": "Our DFT code, after the semilocal runs in VASP 6.6.1, with our own scripts for the search, the relaxations and the size correction", "known_error": "As it's run here, against 33 measured levels of 4d and 5d metals on a site (21 in Si or Ge), this method was 0.12 eV off on average, or 10% of the gap (32% at worst), and mostly too high, where guessing mid-gap is 26% off. Any that it didn't find in the gap (6) count as at its edge. That passed our mark. The tests of the method as it's run here weren't blind: the calculation, and our rules for which values count, were refined after results on those cases had been seen, though nothing was fitted to them."}, "values": {"host_band_gap_eV": 1.48, "stable_charges": [1, 0, -1], "transition_levels": [{"charges": "+1/0", "above_valence_band_eV": 0.95, "below_conduction_band_eV": 0.53}, {"charges": "0/-1", "above_valence_band_eV": 1.18, "below_conduction_band_eV": 0.3}], "capture_of_a_carrier": {"check_of_the_relaxation_energy": {"method": "r²SCAN in VASP, on its own structures, corrected for each cell's size", "in_the_first_supercell_at_one_k_point_eV": 0.14, "in_128_atoms_with_four_k_points_eV": 0.18}, "charge_before": 0, "captures": "hole", "zero_phonon_line_eV": 0.95, "relaxation_energy_eV": 0.17, "mean_phonon_energy_meV": 22, "huang_rhys_factor": 7.8, "classical_barrier_to_nonradiative_capture_eV": 0.87, "emission_peak_if_radiative_eV": 0.78, "emission_width_at_300_K_eV": 0.23}}}, "DD-RSH-CAM": {"method": {"name": "DD-RSH-CAM supercell at one k-point, with the atoms relaxed from where r²SCAN left them after a search in PBEsol, and corrected for its size, with r²SCAN's changes of energy in a larger supercell of 128 atoms at four k-points", "program": "Our DFT code, after the semilocal runs in VASP 6.6.1, with our own scripts for the search, the relaxations and the size correction", "known_error": "As it's run here, against 31 measured levels of 4d and 5d metals on a site (21 in Si or Ge), this method was 0.17 eV off on average, or 13% of the gap (32% at worst), and mostly too high, where guessing mid-gap is 25% off. Any that it didn't find in the gap (6) count as at its edge. That passed our mark. It gave no value for 2 more. The tests of the method as it's run here weren't blind: the calculation, and our rules for which values count, were refined after results on those cases had been seen, though nothing was fitted to them."}, "values": {"host_band_gap_eV": 1.71, "stable_charges": [1, 0, -1], "transition_levels": [{"charges": "+1/0", "above_valence_band_eV": 0.95, "below_conduction_band_eV": 0.76}, {"charges": "0/-1", "above_valence_band_eV": 1.33, "below_conduction_band_eV": 0.38}], "capture_of_a_carrier": {"check_of_the_relaxation_energy": {"method": "r²SCAN in VASP, on its own structures, corrected for each cell's size", "in_the_first_supercell_at_one_k_point_eV": 0.14, "in_128_atoms_with_four_k_points_eV": 0.18}, "charge_before": 0, "captures": "hole", "zero_phonon_line_eV": 0.95, "relaxation_energy_eV": 0.19, "mean_phonon_energy_meV": 22, "huang_rhys_factor": 8.4, "classical_barrier_to_nonradiative_capture_eV": 0.78, "emission_peak_if_radiative_eV": 0.76, "emission_width_at_300_K_eV": 0.24}}}}, "agreement": "The functionals r²SCAN, HSE06 and DD-RSH-CAM agree that this defect can turn positive (a donor level) or negative (an acceptor level), and that it is stable at a charge of +1, 0 and −1. A level counts here however deep it is, and needn't dope the crystal. Of the levels that can be compared, (+1/0) differs most: r²SCAN, HSE06 and DD-RSH-CAM put it 69%, 64% and 56% of the way up their gaps, and differ by 13% of the gap. These results aren't independent: the hybrids start from r²SCAN's structures and spins, or from each other's, and try no other charge, and r²SCAN takes HSE06's band edges.", "formation_energy_from_the_elements_in_mid_gap": {"about": "The guest comes from its element at 0 K, and any atom that it replaces returns to its own, so no compound limits their chemical potentials. The Fermi level is in the middle of HSE06's gap, and each method has its own lowest charge there. The elements have r²SCAN's structures and magnetic orders in each method, but for weak moments and moves worth under 0.05 eV, and any change that r²SCAN found in a larger supercell is added in each. Unless it's noted otherwise, the r²SCAN and rev-vdW-DF2 values are VASP's, shifted by our DFT code's difference from it on single points in r²SCAN. The HSE06 value comes from the same code and supercells as its levels, with no dispersion forces. The rev-vdW-DF2 value comes from single points in VASP on r²SCAN's structures and spins, at each charge within 0.5 eV of the lowest in r²SCAN. HSE06's and rev-vdW-DF2's formation energies haven't been checked against measurements. HSE06's value rests on elemental Mo, and a hybrid is poorly suited to a metal with partly filled d bands.", "r²SCAN": {"program": "VASP, shifted towards our DFT code", "charge": 1, "energy_eV": 2.92}, "HSE06": {"program": "our DFT code", "charge": 1, "energy_eV": 3.04, "by_charge_with_fermi_level_at_valence_band_top_eV": {"+1": 2.3, "0": 3.25, "−1": 4.43}}, "rev-vdW-DF2": {"program": "VASP, shifted towards our DFT code", "charge": 1, "energy_eV": 3.21}, "agreement": {"on_the_sign": "they agree", "spread_eV": 0.29, "spread_as_percent_of_the_mean_size": 9}}, "explaining_quantities": {"about": "These are for the first supercell, and the charges that came out stable, except those whose energy is only an estimate. Each functional relaxes from the last one's structure, and stops once it's predicted to gain under 8 meV more (16 in r²SCAN, after its first step), so distances may be a few hundredths of an Å off its own minimum, or still the last one's. One k-point can split bonds that should be equal, by as much as 6% for a soft centre in a narrow gap, and so a splitting of that size doesn't show a real distortion. A guest's move off its site may be false too. Orbitals are Kohn–Sham ones at the supercell's one k-point, which misses the band edges, and count from that functional's own valence-band top with no correction for the cell's charge, so they aren't transition levels. The nearest atoms needn't all be bonded.", "host_band_edges_on_r²SCAN's_structure_with_the_mean_potentials_aligned": {"r²SCAN": {"valence_band_top_eV": 0.0, "conduction_band_bottom_eV": 1.06}, "HSE06": {"valence_band_top_eV": -0.17, "conduction_band_bottom_eV": 1.31}}, "host_static_permittivity_in_r²SCAN_principal_values": [13.1, 13.1, 13.1], "r²SCAN": {"moments_and_shares": "within VASP's atomic spheres", "nearest_atoms_of_the_replaced_atom_Å": {"As": [2.45, 2.45, 2.45, 2.45]}, "by_charge": {"+1": {"nearest_atoms_Å": {"As": [2.48, 2.48, 2.48, 2.48]}, "guest_off_its_site_Å": 0.05, "largest_move_of_a_host_atom_Å": 0.05, "the_cell's_moment_μB": 2, "moment_on_the_guest_μB": 1.69, "highest_filled_orbital": {"eV": -0.29, "percent_on_the_guest": 10}, "lowest_empty_orbital": {"eV": 0.92, "percent_on_the_guest": 54}}, "0": {"is_settled": false, "nearest_atoms_Å": {"As": [2.49, 2.49, 2.49, 2.52]}, "guest_off_its_site_Å": 0.07, "largest_move_of_a_host_atom_Å": 0.13, "the_cell's_moment_μB": 3, "moment_on_the_guest_μB": 2.2, "highest_filled_orbital": {"eV": 0.66, "percent_on_the_guest": 54}, "lowest_empty_orbital": {"eV": 1.38, "percent_on_the_guest": 66}}, "-1": {"nearest_atoms_Å": {"As": [2.43, 2.43, 2.43, 2.46]}, "guest_off_its_site_Å": 0.01, "largest_move_of_a_host_atom_Å": 0.03, "the_cell's_moment_μB": 0, "highest_filled_orbital": {"eV": 0.83, "percent_on_the_guest": 71}, "lowest_empty_orbital": {"eV": 1.49, "percent_on_the_guest": 21}}}}, "HSE06": {"moments_and_shares": "Hirshfeld's and Voronoi's, in our DFT code", "nearest_atoms_of_the_replaced_atom_Å": {"As": [2.45, 2.45, 2.45, 2.45]}, "by_charge": {"+1": {"nearest_atoms_Å": {"As": [2.46, 2.46, 2.46, 2.47]}, "guest_off_its_site_Å": 0.06, "largest_move_of_a_host_atom_Å": 0.04, "the_cell's_moment_μB": 2, "moment_on_the_guest_μB": 1.72, "highest_filled_orbital": {"eV": -0.33, "percent_on_the_guest": 4}, "lowest_empty_orbital": {"eV": 1.28, "percent_on_the_guest": 37}}, "0": {"nearest_atoms_Å": {"As": [2.48, 2.48, 2.48, 2.51]}, "guest_off_its_site_Å": 0.07, "largest_move_of_a_host_atom_Å": 0.14, "the_cell's_moment_μB": 3, "moment_on_the_guest_μB": 2.31, "highest_filled_orbital": {"eV": 0.5, "percent_on_the_guest": 37}, "lowest_empty_orbital": {"eV": 1.74, "percent_on_the_guest": 38}}, "-1": {"nearest_atoms_Å": {"As": [2.43, 2.43, 2.43, 2.45]}, "guest_off_its_site_Å": 0.03, "largest_move_of_a_host_atom_Å": 0.04, "the_cell's_moment_μB": 0, "highest_filled_orbital": {"eV": 0.67, "percent_on_the_guest": 54}, "lowest_empty_orbital": {"eV": 1.91, "percent_on_the_guest": 14}}}}, "DD-RSH-CAM": {"moments_and_shares": "Hirshfeld's and Voronoi's, in our DFT code", "nearest_atoms_of_the_replaced_atom_Å": {"As": [2.44, 2.44, 2.44, 2.44]}, "by_charge": {"+1": {"no_atom_moved_in_this_functional": true, "nearest_atoms_Å": {"As": [2.47, 2.47, 2.47, 2.47]}, "guest_off_its_site_Å": 0.05, "largest_move_of_a_host_atom_Å": 0.05, "the_cell's_moment_μB": 2, "moment_on_the_guest_μB": 1.81, "highest_filled_orbital": {"eV": -0.33, "percent_on_the_guest": 3}, "lowest_empty_orbital": {"eV": 1.33, "percent_on_the_guest": 37}}, "0": {"nearest_atoms_Å": {"As": [2.48, 2.48, 2.48, 2.52]}, "guest_off_its_site_Å": 0.08, "largest_move_of_a_host_atom_Å": 0.15, "the_cell's_moment_μB": 3, "moment_on_the_guest_μB": 2.4, "highest_filled_orbital": {"eV": 0.45, "percent_on_the_guest": 35}, "lowest_empty_orbital": {"eV": 1.8, "percent_on_the_guest": 36}}, "-1": {"nearest_atoms_Å": {"As": [2.42, 2.43, 2.43, 2.44]}, "guest_off_its_site_Å": 0.02, "largest_move_of_a_host_atom_Å": 0.03, "the_cell's_moment_μB": 0, "highest_filled_orbital": {"eV": 0.61, "percent_on_the_guest": 54}, "lowest_empty_orbital": {"eV": 2.02, "percent_on_the_guest": 16}}}}}, "structure": {"host": {"relaxed_in": "r²SCAN", "relaxed_by": "our DFT code", "cell": {"a": 11.34}, "sites": [["Ga", "4a", 0, 0, 0], ["Ga", "24g", 0.0002, 0.25, 0.25], ["Al", "4b", 0.5, 0.5, 0.5], ["As", "16e", 0.3751, 0.3751, 0.3751], ["As", "16e", 0.875, 0.875, 0.875]], "starting_structure": "an ordered model of a disordered alloy, made by putting other elements into a structure from the Materials Project or the Crystallography Open Database and relaxing it with the learned potential PET-OMat"}, "defect_in_r²SCAN": {"supercell_vectors_Å": [[0.0, 11.34, 0.0], [-11.34, 0.0, 0.0], [0.0, 0.0, 11.34]], "the_16_nearest_atoms_from_the_guest_by_charge_Å": {"+1": [["As", 1.43, 1.43, -1.43], ["As", -1.41, -1.41, -1.48], ["As", -1.4, 1.48, 1.41], ["As", 1.48, -1.4, 1.41], ["Ga", -2.83, -2.83, -0.02], ["Ga", 0.02, -2.83, 2.83], ["Ga", -2.83, 0.02, 2.83], ["Ga", 0.07, -2.82, -2.89], ["Ga", -2.82, 0.06, -2.89], ["Ga", 2.89, -2.82, -0.06], ["Ga", -2.82, 2.89, -0.06], ["Ga", 2.89, 0.06, 2.82], ["Ga", 0.06, 2.89, 2.82], ["Ga", 0.01, 2.88, -2.88], ["Ga", 2.88, 0.01, -2.88], ["Ga", 2.88, 2.88, -0.01]], "0, not settled": [["As", -1.48, -1.48, -1.36], ["As", -1.48, 1.36, 1.48], ["As", 1.36, -1.48, 1.48], ["As", 1.45, 1.45, -1.46], ["Ga", 2.83, 2.83, 0.03], ["Ga", -0.03, 2.83, -2.83], ["Ga", 2.83, -0.03, -2.83], ["Ga", 2.8, -2.87, 0.02], ["Ga", 2.8, -0.02, 2.87], ["Ga", -0.02, -2.87, -2.8], ["Ga", -2.87, -0.02, -2.8], ["Ga", -0.02, 2.8, 2.87], ["Ga", -2.87, 2.8, 0.02], ["Ga", -0.04, -2.9, 2.89], ["Ga", -2.9, -0.04, 2.89], ["Ga", -2.9, -2.89, 0.04]], "-1": [["As", -1.41, 1.4, 1.4], ["As", 1.4, -1.41, 1.4], ["As", -1.4, -1.41, -1.4], ["As", 1.42, 1.41, -1.42], ["Ga", 2.83, -0.01, 2.83], ["Ga", -0.01, 2.83, 2.83], ["Ga", -2.84, 2.83, 0.01], ["Ga", -2.84, -0.01, -2.84], ["Ga", 0.01, -2.84, 2.83], ["Ga", -2.84, 0.01, 2.83], ["Ga", -0.01, -2.84, -2.84], ["Ga", 2.84, 2.84, -0.01], ["Ga", -2.84, -2.84, -0.01], ["Ga", 2.84, -2.84, 0.01], ["Ga", 0.01, 2.84, -2.84], ["Ga", 2.84, 0.01, -2.85]]}}}, "notes": {"on all the methods": ["Charges from +3 to −3 were calculated, in a supercell of 64 atoms whose images lie 11.3 Å apart. There, at one mean-value k-point, away from Γ, VASP relaxed 41 defect structures with PBEsol, and then, with r²SCAN, the best at each charge that the defect held. A relaxation stops, often at its first step in the second functional, once it is predicted to gain under 4 meV more in the first or 8 meV in the second (16 after its first step), and that gain is counted. One that runs out of steps may have up to 50 meV left. The size correction (after Kumagai and Oba) uses a static permittivity of 13.1. Of the structures in PBEsol, 16 began from random distortions, at charges of +2, +1, 0 and −1. Where PBEsol left other forms near the best there, the lowest few were relaxed in r²SCAN too. That stage found no clearly lower state that is counted.", "Only the nearest neighbours are listed, so longer bonds may be left out.", "Every value leaves out spin–orbit coupling, which in r²SCAN narrows the host's gap by 0.10 eV (10%).", "The host was relaxed with its symmetry kept. On a coarser k-mesh that both codes took, VASP's gap with the supercell's PAW files differs from our DFT code's in HSE06 by −0.015 eV (−1.0%), and in DD-RSH-CAM by −0.066 eV (−3.8%). The conduction-band bottom is set by our DFT code's gap, so depths below it from VASP's cells would change by as much against VASP's own.", "DD-RSH-CAM's share of exact exchange comes from the electronic permittivity in r²SCAN, and wasn't made self-consistent. Fitted to the screening in the random-phase approximation on r²SCAN's bands, its inverse range is 1.20 Å⁻¹.", "The search can still miss a lower structure. In 91 settled defects of a random sample, twelve further random starting structures at each charge that they held lowered the least energy at some Fermi level by over 0.1 eV in 11, in r²SCAN's first supercell. The median of those falls was 0.4 eV (17% of the gap), and the largest 1.9 eV. Counting unstable charges too, 27 of 424 states fell by over 0.1 eV. This record's values include no such further random structures.", "To scale any error here, 0.1 eV is 6.7% of this crystal's gap in HSE06. The tests and other runs of ours that the methods' notes cite mostly used earlier builds of the programs."], "on r²SCAN": ["Aligned by the mean electrostatic potential, HSE06's valence-band top lies 0.17 eV below r²SCAN's, and its conduction-band bottom 0.25 eV above r²SCAN's, whose gap is 1.06 eV with the supercell's settings. Unless it is said below, a deep level stays put while those edges move, so its depth changes by that edge's shift.", "With r²SCAN, VASP also relaxed the states that are stable or nearly so in a larger supercell, of 128 atoms whose images lie 16.0 Å apart, and corrected them likewise. That changed their energies by +0.03 eV at +1, +0.19 eV at 0 and +0.01 eV at −1. In that cell they and the perfect crystal were last relaxed with four k-points in place of one, which by itself changed their energies by up to 0.11 eV. The results include those changes, while the structures and the relaxation that follows a capture are the first cell's. Any other charge takes the change of the nearest one that was repeated. Counting from the valence-band top, the first cell alone gave (+1/0) at 0.86 eV; (0/−1) at 1.27 eV. A still larger cell might move (+1/0) and (0/−1) by up to as much again, either way.", "Where one more hole or electron leaves the structure and the other spins much as they were, the number of such carriers that are taken to move with their band edge grows by at most one, and beyond the stable charges it doesn't fall. ", "At a charge of +1, with two unpaired electrons and 82% of the atoms' spin on one Mo, it has 4 As at 2.48 Å, where Al had 4 As at 2.45 Å. At a charge of 0, with three unpaired electrons and 81% of the atoms' spin on one Mo, it has 4 As at 2.49 to 2.52 Å, where Al had 4 As at 2.45 Å. At a charge of −1, it has 4 As at 2.43 to 2.46 Å, where Al had 4 As at 2.45 Å.", "These energies put the crystal 2 meV per atom above its competing phases of other formulas, which is within the functional's error, so it is taken as level with them, which narrows the chemical potentials' range or fixes them.", "At a charge of 0 the defect can capture a hole from the valence-band top, which frees 1.02 eV. The atoms then move, by 2.2 amu^½ Å in mass-weighted distance, and give 0.14 eV to phonons, so the emission peaks at 0.88 eV. By the forces that set off that motion, the phonons' mean energy is 22 meV, and so the Huang–Rhys factor is 6.2. That makes the band 0.13 eV wide at half its height in the cold, and 0.21 eV at 300 K. The two states' parabolas cross 1.4 eV up, which is the classical barrier to capture without light. Any error in HSE06's gap passes into these energies. Stiff modes rule the phonons' mean energy, so the Huang–Rhys factor is a lower bound. This isn't the light of a transition within Mo's own d or f shells, which wasn't calculated. In our tests of an earlier version of this method in GaN, emission peaks were 0.15 to 0.9 eV too low, or 4 to 26% of its gap.", "Where Mo has a partly filled d or f shell, its levels are less sure, since r²SCAN misplaces such a shell. The spin isn't settled, since in the first supercell, with one unpaired electron the charge of 0 lies only about 0.04 eV higher than with three.", "With the Fermi level at the valence-band top, the formation energy is 2.70 eV at a charge of +3 and 8.04 eV at −3. By these runs those charges are never stable, and in a larger cell the defect may not keep them.", "At a charge of +2 and −2, where it isn't stable, the last carriers may be the band's own, which only so small a cell holds near the defect. The charge 0 is stable by only 0.04 eV, which is within this method's error, so it may not be stable at all.", "The chemical potentials rest on energies at 0 K in r²SCAN, by our DFT code, of the elements, the host and any competing phases, each relaxed within its symmetry and searched for lower magnetic states in small cells. Those phases were picked from lists of known and predicted crystals by earlier calculations and learned potentials' estimates, so one may have been missed. Unmeasured cells that seem to be only the host with a little of the guest weren't counted."], "on HSE06": ["Our DFT code then relaxed the perfect cell and nine of the defect's structures in HSE06, on the same lattice. The perfect cell's atoms hardly moved. The valence-band top and the gap of 1.48 eV are HSE06's by our DFT code for the crystal's own cell, whose atoms were relaxed likewise, but on a k-mesh and with its symmetry kept. That hardly changed the gap.", "At each structure's end our DFT code searched for a lower electronic state, with the net spin free. The atoms were held in that search, so it can miss a state that is lower only once they have moved. For the states that count it found none more than 0.03 eV lower.", "With r²SCAN, VASP also relaxed the states that are stable or nearly so in a larger supercell, of 128 atoms whose images lie 16.0 Å apart, and corrected them likewise. That changed their energies by +0.03 eV at +1, +0.19 eV at 0 and +0.01 eV at −1. In that cell they and the perfect crystal were last relaxed with four k-points in place of one, which by itself changed their energies by up to 0.11 eV. HSE06 wasn't run in that cell, and its energies at those charges are given the same changes. A still larger cell might move a level by up to as much again, either way. Any other charge takes the change of the nearest one that was repeated.", "As the Fermi level rises through the gap, the defect's charge goes from +1 to 0, then −1. (+1/0) lies 0.95 eV above the valence-band top and 0.53 eV below the conduction-band bottom. (0/−1) lies 1.18 eV above the valence-band top and 0.30 eV below the conduction-band bottom.", "Counting from the valence-band top, the study from r²SCAN's energies, in the same gap, has (+1/0) at 1.02 eV; (0/−1) at 1.09 eV.", "At a charge of +1, with two unpaired electrons and 84% of the atoms' spin on one Mo, it has 4 As at 2.46 Å, where Al had 4 As at 2.45 Å. At a charge of 0, with three unpaired electrons and 76% of the atoms' spin on one Mo, it has 4 As at 2.48 to 2.51 Å, where Al had 4 As at 2.45 Å. At a charge of −1, it has 4 As at 2.43 Å, where Al had 4 As at 2.45 Å.", "In HSE06 some of the charge is in a band at a charge of +2, so that state is left out.", "The defect's own relaxation in HSE06 gained 0.02 eV at +3, 0.00 eV at +1, 0.00 eV at 0, 0.01 eV at −1, 0.01 eV at −2 and 0.02 eV at −3.", "At a charge of 0 the defect can capture a hole from the valence-band top, which frees 0.95 eV. The atoms then move, by 2.7 amu^½ Å in mass-weighted distance, and give 0.17 eV to phonons, so the emission peaks at 0.78 eV. Of that relaxation, 0.02 eV is the correction for the cell's size, mostly for the ions' polarisation beyond it. The motion and its forces are only those within the cell. By the forces that set off that motion, the phonons' mean energy is 22 meV, and so the Huang–Rhys factor is 7.8. That makes the band 0.15 eV wide at half its height in the cold, and 0.23 eV at 300 K. The two states' parabolas cross 0.87 eV up, which is the classical barrier to capture without light. Any error in HSE06's gap passes into these energies. Stiff modes rule the phonons' mean energy, so the Huang–Rhys factor is a lower bound. This isn't the light of a transition within Mo's own d or f shells, which wasn't calculated. This hybrid's light, as it's calculated here, wasn't checked against measurement.", "Where Mo has a partly filled d or f shell, its levels are less sure, since its starting structures and spins come from semilocal functionals, and a hybrid too can misplace such a shell.", "The charge 0 is stable by only 0.11 eV, which is within this method's error, so it may not be stable at all."], "on DD-RSH-CAM": ["Our DFT code then relaxed the perfect cell and nine of the defect's structures in DD-RSH-CAM, on the same lattice. The perfect cell's atoms moved by up to 0.01 Å, which gained 0.00 eV, and the defect's structures were given the same moves beforehand. The valence-band top and the gap of 1.71 eV are DD-RSH-CAM's by our DFT code for the crystal's own cell, whose atoms were relaxed likewise, but on a k-mesh and with its symmetry kept. That hardly changed the gap. DD-RSH-CAM's share of exact exchange falls from 100% at short range to 9% at long range, which is the inverse of the crystal's electronic permittivity, and is half way between at 0.4 Å.", "At each structure's end our DFT code searched for a lower electronic state, with the net spin free. The atoms were held in that search, so it can miss a state that is lower only once they have moved. At a charge of +3 it found a state 0.06 eV lower, with a net moment of 0.0 μB, which isn't counted, since a carrier is in a band or a wide orbital there, which gains too much by exchange with itself in so small a cell.", "With r²SCAN, VASP also relaxed the states that are stable or nearly so in a larger supercell, of 128 atoms whose images lie 16.0 Å apart, and corrected them likewise. That changed their energies by +0.03 eV at +1, +0.19 eV at 0 and +0.01 eV at −1. In that cell they and the perfect crystal were last relaxed with four k-points in place of one, which by itself changed their energies by up to 0.11 eV. DD-RSH-CAM wasn't run in that cell, and its energies at those charges are given the same changes. A still larger cell might move a level by up to as much again, either way. Any other charge takes the change of the nearest one that was repeated.", "As the Fermi level rises through the gap, the defect's charge goes from +1 to 0, then −1. (+1/0) lies 0.95 eV above the valence-band top and 0.76 eV below the conduction-band bottom. (0/−1) lies 1.33 eV above the valence-band top and 0.38 eV below the conduction-band bottom.", "Counting from the valence-band top, the study from r²SCAN's energies, in HSE06's gap of 1.5 eV, has (+1/0) at 1.02 eV; (0/−1) at 1.09 eV. That puts (+1/0) 0.46 eV and (0/−1) 0.39 eV below HSE06's conduction-band bottom.", "At a charge of +1, with two unpaired electrons and 86% of the atoms' spin on one Mo, it has 4 As at 2.47 Å, where Al had 4 As at 2.44 Å. At a charge of 0, with three unpaired electrons and 79% of the atoms' spin on one Mo, it has 4 As at 2.48 to 2.52 Å, where Al had 4 As at 2.44 Å. At a charge of −1, it has 4 As at 2.43 Å, where Al had 4 As at 2.44 Å.", "In DD-RSH-CAM some of the charge is in a band at a charge of +2, so that state is left out.", "The defect's own relaxation in DD-RSH-CAM gained 0.02 eV at +3, 0.00 eV at +1, 0.01 eV at 0, 0.01 eV at −1, 0.01 eV at −2 and 0.03 eV at −3.", "At a charge of 0 the defect can capture a hole from the valence-band top, which frees 0.95 eV. The atoms then move, by 2.7 amu^½ Å in mass-weighted distance, and give 0.19 eV to phonons, so the emission peaks at 0.76 eV. Of that relaxation, 0.02 eV is the correction for the cell's size, mostly for the ions' polarisation beyond it. The motion and its forces are only those within the cell. By the forces that set off that motion, the phonons' mean energy is 22 meV, and so the Huang–Rhys factor is 8.4. That makes the band 0.15 eV wide at half its height in the cold, and 0.24 eV at 300 K. The two states' parabolas cross 0.78 eV up, which is the classical barrier to capture without light. Any error in DD-RSH-CAM's gap passes into these energies. Stiff modes rule the phonons' mean energy, so the Huang–Rhys factor is a lower bound. This isn't the light of a transition within Mo's own d or f shells, which wasn't calculated. This hybrid's light, as it's calculated here, wasn't checked against measurement.", "Where Mo has a partly filled d or f shell, its levels are less sure, since its starting structures and spins come from semilocal functionals, and a hybrid too can misplace such a shell."]}, "run_times": ["HSE06 single point, with a search for lower states, in our DFT code, 2 runs (64 atoms): 180 to 820 s each on 8 vCPUs (AMD EPYC, Intel Xeon).", "HSE06 relaxation, with a search for lower states, in our DFT code, 11 runs (64 atoms): 117 to 2,349 s each on 8 vCPUs (AMD EPYC, Intel Xeon).", "HSE06 band edges of the host in our DFT code, 2 runs (16 atoms): 17 to 40 s each on 16 vCPUs (AMD EPYC, Intel Xeon).", "HSE06 relaxation of the host's own cell in our DFT code (16 atoms): 37 s on 16 vCPUs (Intel Xeon).", "DD-RSH-CAM single point, with a search for lower states, in our DFT code, 2 runs (64 atoms): 259 to 899 s each on 8 vCPUs (AMD EPYC, Intel Xeon).", "DD-RSH-CAM relaxation, with a search for lower states, in our DFT code, 10 runs (64 atoms): 169 to 4,227 s each on 8 vCPUs (AMD EPYC, Intel Xeon).", "DD-RSH-CAM band edges of the host in our DFT code (16 atoms): 20 s on 16 vCPUs (AMD EPYC).", "DD-RSH-CAM relaxation of the host's own cell in our DFT code (16 atoms): 61 s on 8 vCPUs (AMD EPYC).", "DD-RSH-CAM band edges of the host in our DFT code (16 atoms): 48 s on 8 vCPUs (AMD EPYC).", "HSE06 single point of a reference in our DFT code, 2 runs (1 atoms): 11 s each on 8 vCPUs (AMD EPYC).", "r²SCAN single point, with a search for lower states, in our DFT code, 4 runs (64 atoms): 46 to 566 s each on 8 vCPUs (AMD EPYC, Intel Xeon).", "r²SCAN single point of a reference in our DFT code, 2 runs (1 atoms): 3 to 4 s each on 8 vCPUs (AMD EPYC)."]}